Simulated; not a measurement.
{"formula": "CrWF6", "space_group": "R-3", "property": "relaxed structure and formation energy", "method": {"name": "r²SCAN+U (U = 1 eV on Cr and 3 eV on W)", "program": "dft", "known_error": "On oxides and halides with a U in our tests, it missed measured formation enthalpies by 0.03 eV per atom and volumes by 1% on average. Its competing phases and elements may have used any of our builds. Put on one zero, their energies agreed within 0.13 meV per atom in nine of ten, but about one magnetic run in fifty ended in another state."}, "notes": ["A learned potential took the relaxation's first steps, and DFT finished it. No distortion of lower symmetry was looked for, except any that an order of spins or orbitals brings, so the crystal may be unstable against one.", "The values with spin–orbit coupling rest on a further run, with no atom moved and the spins started along c. All the others leave it out.", "The hull is built from a list of measured and predicted phases of these elements, in the same method. Most of those were relaxed by a learned potential and then loosely by DFT, which in a few left the potential's cell as it was.", "The energies of the metals with a U, and of O₂, F₂ and Cl₂, each have a shift that is fitted to measured formation enthalpies.", "In our tests on fluorides of Cr and Co, the method favoured the metal's higher valence by about 0.2 eV per metal atom, which bears on the energy above the hull.", "The formation energy is relative to Cr's fitted energy, W's fitted energy and F₂'s fitted energy.", "Our list of phases has no other structure of this formula, so none was compared.", "The formation energy isn't corrected for spin–orbit coupling.", "The gap in r²SCAN+U may be too narrow, but a U on Mo or W can also open a gap in a crystal that is really a metal.", "The magnetic orders were compared without spin–orbit coupling, which is strong on W, and can change which is lowest.", "r²SCAN+U can choose the wrong magnetic order, or give one to a crystal that really has none."], "caution": "Some of these results are doubtful; see the notes after them.", "values": {"formation_energy_eV_per_atom": -2.777, "energy_above_hull_meV_per_atom": 0, "band_gap_eV": 2.36, "gap_is_direct": false, "least_direct_gap_eV": 3.39, "density_g_per_cm3": 5.62, "volume_Å3_per_atom": 12.92, "magnetic_order": "ferrimagnetic", "kind_of_order_is_decided_in_this_method": false, "net_moment_μB_per_formula_unit": 0.0, "band_gap_with_spin_orbit_eV": 2.22, "dimensions_of_bonding": 3, "is_polar": false, "nearest_neighbours_Å": {"Cr–F": 1.91, "W–F": 2.07}, "neighbours": {"Cr": "6 F at 1.91 Å [CrF₆ octahedron]", "W": "6 F at 2.07 Å [WF₆ octahedron]", "F": "1 Cr at 1.91 Å and 1 W at 2.07 Å (Cr–F–W 139°)"}, "shortest_distances_of_other_pairs_Å": {"Cr–W": 3.74}, "lowest_mixture_of_other_formulas": [{"formula": "CrF3", "space_group": "R-3c", "share_of_atoms": 0.5, "formation_energy_eV_per_atom": -3.044, "structure_is_from": "the Materials Project"}, {"formula": "WF3", "space_group": "R-3c", "share_of_atoms": 0.5, "formation_energy_eV_per_atom": -2.493, "structure_is_from": "our own calculations"}], "energy_above_that_mixture_meV_per_atom": -9}, "structure": {"cell": {"a": 5.065, "c": 13.957}, "sites": [["Cr", "3a", 0, 0, 0], ["W", "3b", 0, 0, 0.5], ["F", "18f", 0.0159, 0.3715, 0.7463]], "relaxed_in": "r²SCAN+U (U = 1 eV on Cr and 3 eV on W)", "before_relaxation": {"source": "a calculated one from the Alexandria database", "space_group": "R-3", "cell": {"a": 5.239, "c": 14.167}, "sites": [["Cr", "3a", 0, 0, 0], ["W", "3b", 0, 0, 0.5], ["F", "18f", 0.0161, 0.3788, 0.7465]]}}, "notes_on_the_results": {"notes": ["Through its 6 F, Cr shares corners with 6 W. Through its 6 F, W shares corners with 6 Cr.", "The relaxed crystal is itself among the listed phases, one built by analogy with a form of CrMoF₆.", "The magnetic order is undecided, since the lowest states are too close to rank with confidence.", "Occupations of the d shells' natural orbitals, out of 1 for each spin, with U = 1 eV on Cr and 3 eV on W: Cr, majority 0.97 × 3, 0.22 × 2 and minority 0.20 × 2, 0.10, 0.09 × 2; W, majority 0.98 × 3, 0.21 × 2 and minority 0.19 × 2, 0.09, 0.08 × 2.", "The band gap runs from the top of the valence bands at the zone-boundary point k = (0, 0, 1.5) in the spin of the negative moments to the bottom of the conduction bands at the zone-boundary point k = (0, 0.5, 1) in the other. The least direct gap within one spin lies at a point near k = (0, 0.25, 0.57). Here k is in the reciprocal axes of the conventional cell."]}, "run_times": {"relaxation_and_ground_state": ["The learned potential PET-OMat, first guess at the structure, which DFT may not use (8 atoms): 11 s on 4 vCPUs (AMD EPYC).", "r²SCAN+U single point, 8 runs (spin-polarised): from 7 s (8 atoms, 98 k-points, light settings) to 16 s (8 atoms, 432 k-points) on 4 vCPUs (AMD EPYC), summing to 81 s.", "r²SCAN+U single point, 5 runs (spin-polarised, light settings): from 5 s (16 atoms, 54 k-points) to 9 s (32 atoms, 32 k-points) on 16 vCPUs (AMD EPYC), summing to 37 s.", "r²SCAN+U relaxation, 2 runs (8 atoms, 98 k-points, spin-polarised): 11 s (7 steps) and 15 s (8 steps) on 4 vCPUs (AMD EPYC).", "r²SCAN+U relaxation (16 atoms, 60 k-points, spin-polarised, 6 steps): 23 s on 16 vCPUs (AMD EPYC).", "r²SCAN+U single point, 2 runs (8 atoms, 98 k-points, light settings): 8 to 22 s each on 4 vCPUs (AMD EPYC).", "r²SCAN+U single point with band energies, 2 runs (8 atoms, 432 k-points, spin-polarised): 7 s (bands at 35 k-points) and 8 s (bands at 92 k-points) on 16 vCPUs (AMD EPYC).", "r²SCAN+U single point with band energies (8 atoms, 4×4×4 k-mesh, bands at 14 k-points, spin-polarised): 8 s on 4 vCPUs (AMD EPYC).", "r²SCAN+U+SOC single point with band energies (8 atoms, 4×4×4 k-mesh, bands at 14 k-points): 30 s on 4 vCPUs (AMD EPYC).", "r²SCAN+U+SOC single point with band energies (8 atoms, 4×4×4 k-mesh, with a search for the band edges over many further k-points): 34 s on 16 vCPUs (AMD EPYC).", "Together these used 41 vCPU-minutes."]}}